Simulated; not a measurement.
{"formula": "WPt12Sn3", "space_group": "P4/mmm", "property": "Bader charges", "method": {"name": "r²SCAN, with Bader's analysis of the density", "program": "our DFT code", "known_error": "In our tests on over 100 crystals, our DFT code's and VASP's mean charges of an element differed by 0.01 e in the median, and by about 0.3 e at most, in perchlorates, where our DFT code's match a calculation with all the electrons."}, "notes": ["Sites are numbered by element in the order of the structure's list, and are given only where an element's atoms differ by 0.05 e or more.", "A Bader charge is not an oxidation state: in a salt it's usually smaller, and in an alloy it also counts how the atoms share the space.", "Our own script averages the atoms' charges, and gives any maximum of the density on a bond between two like atoms of a non-metal or metalloid to those atoms.", "Electrons between the atoms, as in an electride, count as an atom's unless the density has a maximum there.", "The values leave out spin–orbit coupling.", "The remaining notes are on the crystal's structure and ground state.", "r²SCAN can give a metal moments that are too large, or that the real one lacks, and can choose the wrong order."], "caution": "The crystal's structure or ground state is in some doubt; see the notes after the results.", "values": {"mean_charges_e": {"W": 1.41, "Pt": -0.42, "Sn": 1.2}, "charges_of_unlike_sites_e": {"Pt1": -0.35, "Pt2": -0.43, "Pt3": -0.46, "Pt4": -0.4, "Pt5": -0.42}, "mean_basin_volumes_Å3": {"W": 12.7, "Pt": 17.0, "Sn": 13.8}}, "structure": {"cell": {"a": 3.996, "c": 16.133}, "sites": [["W", "1a", 0, 0, 0], ["Pt", "1c", 0.5, 0.5, 0], ["Pt", "1d", 0.5, 0.5, 0.5], ["Pt", "2h", 0.5, 0.5, 0.2449], ["Pt", "4i", 0, 0.5, 0.1173], ["Pt", "4i", 0, 0.5, 0.3735], ["Sn", "1b", 0, 0, 0.5], ["Sn", "2g", 0, 0, 0.251]], "relaxed_in": "r²SCAN", "starting_structure": "a calculated one from the Alexandria database"}, "ground_state": {"method": "r²SCAN", "program": "our DFT code", "energy_above_hull_meV_per_atom": 50, "magnetic_order": "ferromagnetic", "kind_of_order_is_decided_in_this_method": false}, "notes_on_the_results": {"notes": ["The remaining notes are on the crystal's structure and ground state.", "The magnetic order is undecided, since the lowest states are too close to rank with confidence.", "The ground state leaves out spin–orbit coupling, which is strong on W, and can change or remove the moments, and with them the order and any gap.", "A further run with spin–orbit coupling ended with markedly other moments than the ground state's, which may or may not be the coupling's doing."]}, "run_times": {"this_property": ["Our DFT code, r²SCAN single point with Bader charges (16 atoms, 1,152 k-points, spin-polarised): 3.0 min on 16 vCPUs (Intel Xeon)."]}}